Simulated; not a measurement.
{"formula": "Sr2Pd2Ge3", "space_group": "Cmcm", "property": "optical response and colour of a metal", "method": {"name": "r²SCAN", "program": "dft", "known_error": "In our tests on 21 metals, its reflectance near 633 nm missed the measured one by 4 percentage points in the median, but by 19 to 28 in copper, TiN and AuAl₂, and in an earlier test by 38 in VN."}, "notes": ["The spectrum is that of independent particles, without local fields or spin–orbit coupling. The free electrons' damping isn't calculated, but taken as 0.1 eV. The transitions between bands are smeared by 0.1 eV, and their lifetimes, which would smooth peaks and dips, are left out.", "A reflectance is a flat surface's at normal incidence, and the colour is that of its mirror reflection in daylight. They and ε are means over polarisations. The film is free-standing and has that mean ε, and the sunlight is AM1.5G. The sphere is far smaller than the wavelength, and a value for a range is a mean over photon energy. The dip is the lowest clear local minimum from 390 to 750 nm, and its place is only rough.", "The lowest plasmon is taken as the first energy at which ε₁ rises through zero with an ε₂ under 2, or under 5 if that zero is sharp. The strongest peak of energy loss can lie far higher. Over 8 eV ε₁ often grazes zero, so the plasmon can be many eV wide, and another zero could have counted. Its energy hasn't been tested against measurement."], "values": {"unscreened_plasma_energy_of_free_electrons_eV": 2.64, "least_unscreened_plasma_energy_over_polarisations_eV": 1.75, "polarisation_of_plasmon_and_onset": "along a", "lowest_plasmon_eV": 13.24, "interband_onset_eV": null, "reflectance_percent": {"450 nm": 44, "550 nm": 40, "633 nm": 39, "650 nm": 40}, "permittivity_at_633_nm": {"ε1": 3.5, "ε2": 11}, "dip_in_reflectance": {"wavelength_nm": 610, "reflectance_percent": 38}, "interband_ε2": {"0.5 eV": 31, "0.75 eV": 23, "1 eV": 22, "1.25 eV": 20, "1.5 eV": 19, "2 eV": 11, "3 eV": 12, "5 eV": 6.3}, "colour_CIELAB": {"L*": 69, "a*": 1, "b*": -4, "C*": 5}, "sunlight_absorbed_by_an_opaque_piece_percent": 52, "daylight_through_a_10_nm_film_percent": 35, "width_of_hyperbolic_range_eV": 0.0, "absorption_of_a_small_sphere_in_water_um2_per_um3": {"400 to 700 nm": 16, "700 to 1350 nm": 7.3}, "mean_interband_ε2_from_800_to_2500_nm": 22}, "structure": {"cell": {"a": 4.472, "b": 18.712, "c": 7.203}, "sites": [["Sr", "4c", 0, 0.061, 0.25], ["Sr", "4c", 0, 0.8429, 0.25], ["Pd", "8f", 0, 0.3051, 0.551], ["Ge", "4c", 0, 0.2276, 0.25], ["Ge", "8f", 0, 0.4403, 0.075]], "relaxed_in": "r²SCAN", "starting_structure": "a calculated one from the Alexandria database"}, "ground_state": {"method": "r²SCAN", "program": "dft", "energy_above_hull_meV_per_atom": 95, "magnetic_order": "none"}, "notes_on_the_results": {"notes": ["The free electrons' plasma energy is 2.64 eV (3.1 along a, 1.8 along b and 2.9 along c). The plasmon is given for light polarised along a, where the crystal conducts best. That polarisation's ε₁ first rises through zero at 0.83 eV, but with an ε₂ of 20 that is too damped to count as a plasmon. The lowest zero that is sharp, or has little loss, is the plasmon at 13.24 eV.", "Up to 8 eV, the mean ε₂ of the transitions between bands has a local peak of 14 at 2.7 eV. For light polarised along a, the ε₂ of the transitions between bands is already over 1 at 0.3 eV, the lowest energy that is looked at, so no onset is given. A clear window, in which it stays under 1 just above the plasmon, is looked for only where the plasmon lies under 5 eV.", "At 633 nm, depending on the polarisation, it reflects 33% along a, 43% along b and 41% along c, a contrast of 10 points.", "The absorption of a small sphere of it in water has no strong, clear peak between 0.5 and 5 eV, but rises to 71 μm² per μm³ by 5 eV. The sphere's plasmon needs ε₁ near −3.5 and a small ε₂.", "From 2.66 eV to 7.48 eV, ε₁ is negative for one polarisation and positive for another, and that is the widest of several such stretches. But to count as hyperbolic it has to be larger in size than ε₂ in both, and no such range is 0.05 eV wide. Within that stretch it comes nearest at 2.92 eV, where ε is 3.7 + 9.0i along a, 2.5 + 16i along b and −4.5 + 13i along c."]}, "run_times": {"this_property": ["r²SCAN single point with independent-particle optics (14 atoms, 200 k-points, 100-point k-mesh for the optics, 226 bands, k·p interpolation between the k-points): 5.5 min on 4 vCPUs (Intel Xeon)."]}}